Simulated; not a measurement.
{"formula": "Ti4C2SbTe", "space_group": "P-6m2", "property": "optical response and colour of a metal", "method": {"name": "r²SCAN", "program": "dft", "known_error": "In our tests on 21 metals, its reflectance near 633 nm missed the measured one by 4 percentage points in the median, but by 19 to 28 in copper, TiN and AuAl₂, and in an earlier test by 38 in VN."}, "notes": ["The spectrum is that of independent particles, without local fields or spin–orbit coupling. The free electrons' damping isn't calculated, but taken as 0.1 eV. The transitions between bands are smeared by 0.1 eV, and their lifetimes, which would smooth peaks and dips, are left out.", "A reflectance is a flat surface's at normal incidence, and the colour is that of its mirror reflection in daylight. They and ε are means over polarisations. The film is free-standing and has that mean ε, and the sunlight is AM1.5G. The sphere is far smaller than the wavelength, and a value for a range is a mean over photon energy. The dip is the lowest clear local minimum from 390 to 750 nm, and its place is only rough.", "The lowest plasmon is taken as the first energy at which ε₁ rises through zero with an ε₂ under 2, or under 5 if that zero is sharp. The strongest peak of energy loss can lie far higher. Over 8 eV ε₁ often grazes zero, so the plasmon can be many eV wide, and another zero could have counted. Its energy hasn't been tested against measurement."], "values": {"unscreened_plasma_energy_of_free_electrons_eV": 3.87, "least_unscreened_plasma_energy_over_polarisations_eV": 2.93, "polarisation_of_plasmon_and_onset": "across c", "lowest_plasmon_eV": 19.43, "interband_onset_eV": null, "reflectance_percent": {"450 nm": 40, "550 nm": 44, "633 nm": 53, "650 nm": 53}, "permittivity_at_633_nm": {"ε1": -2.3, "ε2": 16}, "dip_in_reflectance": {"wavelength_nm": 430, "reflectance_percent": 39}, "interband_ε2": {"0.5 eV": 59, "0.75 eV": 40, "1 eV": 38, "1.25 eV": 33, "1.5 eV": 21, "2 eV": 15, "3 eV": 12, "5 eV": 13}, "plasmonic_quality_−ε1/ε2_at_633_nm": 0.14, "colour_CIELAB": {"L*": 73, "a*": 5, "b*": 6, "C*": 8}, "sunlight_absorbed_by_an_opaque_piece_percent": 44, "daylight_through_a_10_nm_film_percent": 34, "width_of_hyperbolic_range_eV": 0.0, "absorption_of_a_small_sphere_in_water_um2_per_um3": {"400 to 700 nm": 17, "700 to 1350 nm": 5.5}, "mean_interband_ε2_from_800_to_2500_nm": 37}, "structure": {"cell": {"a": 3.298, "c": 12.763}, "sites": [["Ti", "2g", 0, 0, 0.3372], ["Ti", "2h", "1/3", "2/3", 0.1707], ["C", "2i", "2/3", "1/3", 0.2539], ["Sb", "1a", 0, 0, 0], ["Te", "1d", "1/3", "2/3", 0.5]], "relaxed_in": "r²SCAN", "starting_structure": "a calculated one from the Open Quantum Materials Database"}, "ground_state": {"method": "r²SCAN", "program": "dft", "energy_above_hull_meV_per_atom": 63, "magnetic_order": "none"}, "notes_on_the_results": {"notes": ["The free electrons' plasma energy is 3.87 eV (4.3 across c and 2.9 along c). The plasmon is given for light polarised across c, where the crystal conducts best. That polarisation's ε₁ first rises through zero at 2.14 eV, but with an ε₂ of 12 that is too damped to count as a plasmon. The lowest zero that is sharp, or has little loss, is the plasmon at 19.43 eV.", "Up to 8 eV, the mean ε₂ of the transitions between bands has a local peak of 15 at 4.6 eV. For light polarised across c, the ε₂ of the transitions between bands is already over 1 at 0.3 eV, the lowest energy that is looked at, so no onset is given. A clear window, in which it stays under 1 just above the plasmon, is looked for only where the plasmon lies under 5 eV.", "At 633 nm, depending on the polarisation, it reflects 51% across c and 57% along c, a contrast of 6 points.", "The absorption of a small sphere of it in water has no strong, clear peak between 0.5 and 5 eV, but rises to 40 μm² per μm³ by 5 eV. The sphere's plasmon needs ε₁ near −3.5 and a small ε₂.", "From 6.65 eV to 7.20 eV, ε₁ is negative for one polarisation and positive for another, and that is the widest of several such stretches. But to count as hyperbolic it has to be larger in size than ε₂ in both, and no such range is 0.05 eV wide. Within that stretch it comes nearest at 6.88 eV, where ε is 0.75 + 6.6i across c and −5.0 + 8.8i along c."]}, "run_times": {"this_property": ["r²SCAN single point with independent-particle optics (8 atoms, 676 k-points, 103 bands, k·p interpolation between the k-points): 45 s on 4 vCPUs (AMD EPYC)."]}}